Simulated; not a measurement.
{"formula": "Zr4Co3Ge", "space_group": "Pm", "property": "relaxed structure and formation energy", "method": {"name": "r²SCAN", "program": "dft", "known_error": "On magnetic metals in our tests, it missed measured formation enthalpies by 0.08 eV per atom and volumes by 2% on average. Its competing phases and elements may have used any of our builds. Put on one zero, their energies agreed within 0.13 meV per atom in nine of ten, but about one magnetic run in fifty ended in another state."}, "notes": ["A learned potential took the relaxation's first steps, and DFT finished it. No distortion of lower symmetry was looked for, except any that an order of spins or orbitals brings, so the crystal may be unstable against one.", "The hull is built from a list of measured and predicted phases of these elements, in the same method. Most of those were relaxed by a learned potential and then loosely by DFT, which in a few left the potential's cell as it was.", "In our tests the cohesive energies of 22 transition metals missed by 0.4 eV per atom on average, and a compound carries its elements' errors in proportion.", "The states at the Fermi level are averaged over about 0.1 eV.", "A label such as Zr1 counts that element's sites, in the structure's order.", "The formation energy is relative to ω-Zr (lower in r²SCAN than its usual form), ferromagnetic fcc Co (lower in r²SCAN than its usual form) and diamond Ge.", "Our list of phases has no other structure of this formula, so none was compared.", "r²SCAN puts the magnetic metals Cr, Fe and Co too low in energy beside many of their compounds, so one that has been made can seem unstable, most of all where that element is among its competing phases. In our tests, the formation energies of CoSb, Co₂P, Zr₂Co, HfCo₂, FeGe, FeSi and Cr₃Si lay about 0.1 to 0.2 eV per atom above measured ones, but those of Pt's alloys with Cr or Fe (CrPt₃, FePt, FePt₃ and Fe₃Pt) lay about as far below.", "r²SCAN can give a metal moments that are too large, or that the real one lacks, and can choose the wrong order."], "caution": "Some of these results are doubtful; see the notes after them.", "structure": {"cell": {"a": 5.374, "b": 4.069, "c": 6.271, "beta": 91.02}, "sites": [["Zr", "1a", 0, 0, 0], ["Zr", "1a", 0.2442, 0, 0.4642], ["Zr", "1b", 0.5015, 0.5, 0.8335], ["Zr", "1b", 0.7097, 0.5, 0.3219], ["Co", "1a", 0.5205, 0, 0.098], ["Co", "1a", 0.7243, 0, 0.6154], ["Co", "1b", 0.212, 0.5, 0.1992], ["Ge", "1b", 0.0058, 0.5, 0.6956]], "relaxed_in": "r²SCAN", "before_relaxation": {"source": "a calculated one from the Open Quantum Materials Database", "space_group": "Pm", "cell": {"a": 5.357, "b": 3.972, "c": 6.462, "beta": 90.24}, "sites": [["Zr", "1a", 0, 0, 0], ["Zr", "1a", 0.247, 0, 0.4622], ["Zr", "1b", 0.5033, 0.5, 0.8373], ["Zr", "1b", 0.7151, 0.5, 0.3277], ["Co", "1a", 0.5229, 0, 0.1049], ["Co", "1a", 0.7282, 0, 0.6203], ["Co", "1b", 0.2129, 0.5, 0.1993], ["Ge", "1b", 0.0056, 0.5, 0.6939]]}}, "values": {"formation_energy_eV_per_atom": -0.364, "energy_above_hull_meV_per_atom": 122, "cohesive_energy_eV_per_atom": 5.47, "band_gap_eV": 0.0, "states_at_fermi_level_per_eV_per_atom": 0.58, "unenhanced_sommerfeld_coefficient_mJ_per_K2_per_mol_of_atoms": 1.37, "density_g_per_cm3": 7.44, "volume_Å3_per_atom": 17.14, "magnetic_order": "ferrimagnetic", "kind_of_order_is_decided_in_this_method": false, "net_moment_μB_per_formula_unit": 0.59, "dimensions_of_bonding": 3, "is_polar": true, "nearest_neighbours_Å": {"Co–Ge": 2.58, "Zr–Co": 2.63}, "neighbours": {"Zr1 and Zr2": "5 Co at 2.63 to 2.97 Å, 2 Ge at 2.79 to 2.82 Å and 8 Zr at 3.17 to 3.63 Å", "Zr3": "5 Co (2 at 2.63, 2 at 2.74 and 1 at 2.79 Å), 2 Ge at 2.79 and 2.86 Å and 8 Zr at 3.24 to 3.55 Å", "Zr4": "6 Co at 2.66 to 2.82 Å, 1 Ge at 2.81 Å and 8 Zr at 3.24 to 3.62 Å", "Co1 and Co3": "7 Zr at 2.63 to 2.85 Å and 2 Co at 2.71 Å", "Co2": "2 Ge at 2.58 Å and 7 Zr at 2.73 to 2.97 Å", "Ge": "2 Co at 2.58 Å and 7 Zr at 2.79 to 2.86 Å"}, "lowest_mixture_of_other_formulas": [{"formula": "ZrCo", "space_group": "Pm-3m", "share_of_atoms": 0.524, "formation_energy_eV_per_atom": -0.318, "structure_is_from": "the Materials Project"}, {"formula": "Zr5Ge3", "space_group": "P6_3/mcm", "share_of_atoms": 0.333, "formation_energy_eV_per_atom": -0.874, "structure_is_from": "the Materials Project"}, {"formula": "Zr6Co23", "space_group": "Fm-3m", "share_of_atoms": 0.142, "formation_energy_eV_per_atom": -0.195, "structure_is_from": "the Materials Project"}], "energy_above_that_mixture_meV_per_atom": 122}, "notes_on_the_results": {"notes": ["The relaxed crystal is itself among the listed phases, one from OQMD.", "The magnetic order is undecided, since the lowest states are too close to rank with confidence."]}, "run_times": {"relaxation_and_ground_state": ["The learned potential PET-OMat, first guess at the structure, which DFT may not use (8 atoms): 12 s on 4 vCPUs (AMD EPYC).", "r²SCAN single point (8 atoms, 72 k-points, spin-polarised): 3.5 min on 4 vCPUs (AMD EPYC).", "r²SCAN relaxation, 3 runs (spin-polarised): from 51 s (8 atoms, 280 k-points, 7 steps) to 54 s (16 atoms, 144 k-points, 6 steps) on 16 vCPUs (AMD EPYC), summing to 2.6 min.", "r²SCAN single point (8 atoms, 320 k-points, light settings): 20 s on 4 vCPUs (AMD EPYC).", "r²SCAN single point, 30 runs (spin-polarised): from 16 s (8 atoms, 360 k-points, light settings) to 7.2 min (16 atoms, 180 k-points, light settings) on 16 vCPUs (AMD EPYC), summing to 34 min.", "r²SCAN single point with band energies (8 atoms, 648 k-points, bands at 437 k-points, spin-polarised): 61 s on 16 vCPUs (AMD EPYC).", "Together these used 10 vCPU-hours."]}}